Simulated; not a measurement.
{"material": "amorphous SiO₂/largely crystalline HfO₂ with an oxide layer of 75% Ge and 25% Sr", "family": "dipole layers between amorphous silica and largely crystalline hafnia", "design": {"dopant": "Ge", "codopant": "Sr", "share": 25}, "added_cations_1e14_per_cm2": {"Ge": 5.44, "Sr": 1.81}, "method": "Learned potentials made this structure. NEP89 quenched the two films, and PET-MAD relaxed them, and then, with every mass set to 25 u, melted the middle of the stack at 5000 K, held it at 3200 K for 4.5 ps, cooled it to 1400 K in 9 ps and then to 100 K, and relaxed it. r²SCAN at 500 eV (PAW, Γ point, dipole correction) then relaxed it for up to 12 steps, towards 0.12 eV/Å. Atoms tagged 0 stayed where the potentials put them, and those tagged 2 moved as one body. The undoped stacks' and crystalline oxides' values were calculated beforehand in the DFT code, with the same PAW files. A threshold shift is the vacuum step of a blank, which is the same stack with a layer of HfO₂, less this stack's.", "check_against_measurements": "This method missed its check: for six elements, differences between mean shifts were 0.32 V off, where 0.25 was allowed and predicting no change gives 0.44. That supports a large change's direction, and not its size. The other quantities are unchecked. No measured shift was compared for Ge. Measured with Sr alone, in other stacks: the most negative of five caps of unknown dose (Kirsch et al., Applied Physics Letters, 2008), whose shifts were 0.25 to 0.6 V in size (Sivasubramani et al., VLSI Symposium 2007).", "limits": "There is no silicon channel, gate metal or fixed charge, and the layer was put at the interface by hand. The potentials have no explicit long-range electrostatics. PET-MAD's energies favour large dipoles more than r²SCAN's do, so it probably exaggerates differences between layers. The slab's free faces can set its gap. The melt's height is fixed by an assumed volume for each oxide, which the added thickness mostly repeats.", "note": "This is one small glass. Its step scatters from glass to glass by 0.6 to 1.2 V, depending on the layer, so only the mean of many is a prediction. A state's shares are as the DFT code divides it among the atoms, and another division would give other shares.", "zero_of_the_shifts": "The blank only adds HfO₂ to HfO₂, which should shift nothing, yet its vacuum step lies 0.26 ± 0.05 V from that of the stack with no layer, for an unknown cause. So the zero of these shifts is unsure by about that much, and those from the blank were mostly more negative than the measured ones.", "threshold_shift_of_all_cells_V": {"mean": -0.5, "standard_error": 0.07, "cells": 128, "mean_from_the_stack_with_no_layer": -0.235}, "r2SCAN": {"vacuum_step_hafnia_less_silica_eV": -0.754, "slab_gap_eV": 3.325, "highest_filled_state_shares": {"Si": 0.0, "O": 0.95, "Hf": 0.05, "Ge": 0.0, "Sr": 0.0}, "lowest_empty_state_shares": {"Si": 0.07, "O": 0.62, "Hf": 0.07, "Ge": 0.2, "Sr": 0.04}, "threshold_shift_V": -1.179, "largest_force_left_eV_per_angstrom": 0.095, "dopants": {"Ge": {"effective_coordination_number": 3.96, "oxygen_bond_angstrom": 1.748, "share_of_its_oxygens_on_Si": 0.3, "share_of_its_oxygens_on_Hf": 0.5}, "Sr": {"effective_coordination_number": 5.62, "oxygen_bond_angstrom": 2.621, "share_of_its_oxygens_on_Si": 0.53, "share_of_its_oxygens_on_Hf": 0.4}}, "Si_O_Si_bridges": 42, "oxygens_on_one_Si": 12, "O_O_bonds": 0}, "structure_from_the_learned_potentials": {"cell_angstrom": [10.5, 10.5, 29.0], "elements": "Si O O O O Si Si O O O Si O Si O O Si Si O Si Si O O O O O O O Si O O Si O O O O O O O Si O Si Si O O Si O Si O O O O Si O O O O Si O O O Si O O Si O O Si O O Si Si Si O Hf Hf O O O O O O O O Hf O Hf O O O O O Hf O Hf O Hf O O O O O Hf Hf O O Hf Hf O O O O O Hf Hf O O O O Hf Hf O O O O Hf Hf O O O O Hf Hf O O Hf Hf O Hf Hf O O O Hf O O O O O O O O Ge Ge Ge O Ge Ge O O O Sr Sr O O O Ge", "tags": "0000010110110111001010101011001011000011011001010110110111100001101001002212221211111122212121211221211122121112221111221221121112222221122122111111111111111111111111", "positions_angstrom": [[2.89, 8.423, 5.708], [7.888, 6.806, 6.056], [8.286, 2.009, 7.034], [9.665, 8.575, 5.56], [4.387, 8.602, 5.132], [8.89, 1.596, 12.509], [6.776, 9.222, 8.589], [4.282, 3.916, 9.385], [3.579, 4.316, 12.606], [8.072, 8.752, 7.726], [9.41, 8.461, 10.918], [9.724, 7.135, 10.084], [1.938, 3.24, 6.775], [6.896, 10.46, 9.608], [9.231, 5.694, 13.006], [8.927, 5.745, 9.825], [1.843, 8.073, 8.249], [3.144, 2.26, 6.295], [2.126, 2.025, 19.0], [1.388, 6.0, 6.25], [5.672, 2.031, 10.514], [4.971, 0.527, 5.543], [9.444, 9.793, 10.018], [1.742, 9.541, 5.351], [9.644, 4.534, 10.615], [8.966, 5.626, 8.244], [7.437, 5.892, 10.515], [9.838, 4.384, 12.223], [0.643, 9.047, 7.708], [0.4, 2.81, 6.471], [10.415, 0.61, 10.001], [2.182, 4.626, 6.012], [4.556, 8.218, 14.078], [8.805, 3.216, 12.792], [7.006, 9.18, 5.298], [5.868, 2.868, 5.987], [1.496, 6.551, 7.781], [10.315, 5.756, 5.952], [1.652, 9.019, 11.098], [6.298, 7.964, 9.463], [8.16, 8.385, 6.131], [6.33, 0.627, 10.969], [7.513, 0.954, 11.996], [10.125, 0.452, 6.08], [8.85, 5.644, 6.621], [2.444, 2.44, 10.648], [0.329, 9.528, 6.17], [2.054, 8.099, 9.845], [4.987, 1.571, 8.046], [9.963, 1.515, 11.28], [7.184, 9.07, 18.015], [9.874, 1.693, 7.052], [1.369, 0.003, 10.483], [5.228, 10.187, 11.765], [2.157, 7.042, 5.272], [5.414, 7.28, 11.754], [6.756, 7.317, 10.85], [2.234, 5.09, 10.568], [0.243, 8.616, 11.907], [5.635, 9.435, 7.463], [4.702, 1.822, 6.454], [6.578, 3.609, 8.349], [3.113, 8.473, 7.325], [2.175, 5.125, 12.203], [1.882, 2.476, 17.398], [1.97, 3.516, 8.36], [2.698, 3.72, 9.782], [10.328, 1.296, 8.537], [8.047, 4.34, 6.157], [5.373, 2.788, 9.091], [7.188, 3.207, 6.879], [5.518, 9.542, 5.849], [3.51, 2.133, 22.04], [0.009, 0.663, 23.433], [1.48, 7.472, 18.231], [7.005, 2.133, 22.044], [5.254, 4.62, 23.81], [5.26, 7.062, 23.86], [2.866, 9.174, 12.154], [5.261, 9.87, 23.806], [5.181, 2.282, 13.589], [8.222, 6.769, 15.462], [8.74, 8.77, 20.293], [5.228, 2.551, 18.434], [7.929, 8.259, 11.577], [10.312, 4.768, 19.838], [0.006, 4.661, 21.853], [0.004, 7.384, 22.047], [0.015, 9.912, 21.848], [5.511, 8.868, 20.13], [1.762, 9.867, 23.804], [3.579, 8.994, 15.608], [3.507, 4.662, 21.854], [5.424, 7.733, 18.53], [0.007, 2.136, 22.046], [7.07, 5.108, 19.689], [1.538, 8.496, 19.979], [3.508, 7.382, 22.05], [8.755, 4.62, 23.808], [10.257, 8.71, 18.057], [7.012, 7.38, 22.041], [7.944, 5.197, 14.484], [8.548, 7.833, 17.218], [1.908, 8.148, 16.235], [1.762, 1.809, 23.856], [3.51, 0.663, 23.431], [3.58, 5.21, 19.738], [8.754, 7.065, 23.868], [8.858, 5.998, 19.868], [6.616, 1.274, 18.965], [8.722, 3.406, 20.222], [3.514, 9.907, 21.849], [7.008, 5.914, 23.437], [8.756, 3.25, 22.335], [5.17, 3.684, 20.153], [4.73, 8.918, 17.056], [3.359, 3.513, 15.096], [1.86, 3.307, 20.046], [7.007, 0.665, 23.435], [8.757, 8.5, 22.332], [6.683, 0.188, 14.828], [1.755, 4.617, 23.808], [8.762, 9.873, 23.8], [10.156, 6.364, 17.36], [8.438, 2.252, 18.413], [1.757, 8.498, 22.332], [5.332, 6.172, 19.977], [8.945, 0.694, 19.532], [3.88, 4.261, 17.901], [5.255, 1.814, 23.863], [5.257, 3.252, 22.335], [5.261, 8.498, 22.333], [1.751, 7.059, 23.862], [7.008, 9.91, 21.852], [0.003, 5.913, 23.438], [7.207, 10.014, 19.783], [3.489, 6.949, 18.46], [1.758, 3.251, 22.333], [3.505, 5.912, 23.44], [1.52, 5.76, 19.379], [8.756, 1.813, 23.862], [7.009, 4.658, 21.853], [10.473, 9.822, 19.741], [7.021, 6.542, 18.055], [9.309, 0.822, 13.865], [1.961, 6.517, 12.907], [3.76, 0.357, 14.87], [8.982, 9.182, 15.646], [7.025, 3.744, 18.191], [3.652, 1.541, 19.028], [1.086, 0.867, 19.253], [2.717, 3.8, 16.665], [10.312, 4.73, 16.721], [4.61, 3.934, 13.945], [5.977, 4.9, 14.289], [5.298, 1.227, 15.047], [8.395, 0.275, 15.333], [10.044, 3.671, 18.08], [9.247, 4.144, 15.507], [5.319, 2.172, 16.461], [2.974, 1.41, 12.49], [0.278, 7.47, 14.321], [1.488, 4.986, 16.248], [0.879, 4.116, 12.618], [8.59, 1.416, 16.614], [4.569, 8.655, 12.433]]}, "structure_after_r2SCAN": {"cell_angstrom": [10.5, 10.5, 29.0], "elements": "Si O O O O Si Si O O O Si O Si O O Si Si O Si Si O O O O O O O Si O O Si O O O O O O O Si O Si Si O O Si O Si O O O O Si O O O O Si O O O Si O O Si O O Si O O Si Si Si O Hf Hf O O O O O O O O Hf O Hf O O O O O Hf O Hf O Hf O O O O O Hf Hf O O Hf Hf O O O O O Hf Hf O O O O Hf Hf O O O O Hf Hf O O O O Hf Hf O O Hf Hf O Hf Hf O O O Hf O O O O O O O O Ge Ge Ge O Ge Ge O O O Sr Sr O O O Ge", "tags": "0000010110110111001010101011001011000011011001010110110111100001101001002212221211111122212121211221211122121112221111221221121112222221122122111111111111111111111111", "positions_angstrom": [[2.89, 8.423, 5.708], [7.888, 6.806, 6.056], [8.286, 2.009, 7.034], [9.665, 8.575, 5.56], [4.387, 8.602, 5.132], [9.07, 1.763, 12.441], [6.776, 9.222, 8.589], [4.294, 3.913, 9.342], [3.812, 4.403, 12.514], [8.072, 8.752, 7.726], [9.516, 8.529, 10.95], [9.784, 7.255, 10.013], [1.938, 3.24, 6.775], [6.945, 10.491, 9.572], [9.463, 5.888, 12.958], [9.033, 5.829, 9.819], [1.843, 8.073, 8.249], [3.144, 2.26, 6.295], [2.527, 2.289, 18.94], [1.388, 6.0, 6.25], [5.669, 2.03, 10.512], [4.971, 0.527, 5.543], [9.494, 9.891, 10.108], [1.742, 9.541, 5.351], [9.843, 4.675, 10.6], [8.966, 5.626, 8.244], [7.56, 5.942, 10.55], [10.046, 4.546, 12.212], [0.643, 9.047, 7.708], [0.4, 2.81, 6.471], [10.512, 0.666, 10.006], [2.182, 4.626, 6.012], [4.709, 8.404, 14.097], [9.013, 3.377, 12.754], [7.006, 9.18, 5.298], [5.868, 2.868, 5.987], [1.496, 6.551, 7.781], [10.315, 5.756, 5.952], [1.776, 9.078, 11.062], [6.351, 7.989, 9.514], [8.16, 8.385, 6.131], [6.475, 0.685, 10.954], [7.687, 1.146, 11.887], [10.125, 0.452, 6.08], [8.85, 5.644, 6.621], [2.459, 2.51, 10.682], [0.329, 9.528, 6.17], [2.128, 8.111, 9.829], [4.987, 1.571, 8.046], [10.14, 1.658, 11.228], [7.565, 9.344, 17.972], [9.874, 1.693, 7.052], [1.465, 0.022, 10.386], [5.442, 10.244, 11.826], [2.157, 7.042, 5.272], [5.536, 7.324, 11.811], [6.868, 7.362, 10.895], [2.356, 5.169, 10.52], [0.385, 8.659, 11.896], [5.635, 9.435, 7.463], [4.702, 1.822, 6.454], [6.578, 3.609, 8.349], [3.113, 8.473, 7.325], [2.404, 5.24, 12.152], [2.251, 2.742, 17.349], [1.97, 3.516, 8.36], [2.717, 3.755, 9.768], [10.328, 1.296, 8.537], [8.047, 4.34, 6.157], [5.38, 2.784, 9.084], [7.188, 3.207, 6.879], [5.518, 9.542, 5.849], [3.91, 2.411, 21.986], [0.409, 0.94, 23.379], [1.868, 7.745, 18.21], [7.405, 2.41, 21.99], [5.654, 4.898, 23.755], [5.66, 7.339, 23.806], [3.031, 9.305, 12.068], [5.661, 10.147, 23.752], [5.576, 2.531, 13.527], [8.504, 7.047, 15.425], [9.127, 9.047, 20.24], [5.631, 2.839, 18.365], [8.038, 8.305, 11.612], [10.716, 4.992, 19.785], [0.406, 4.938, 21.798], [0.404, 7.662, 21.993], [0.414, 10.189, 21.794], [5.907, 9.146, 20.085], [2.162, 10.144, 23.749], [3.911, 9.325, 15.632], [3.906, 4.939, 21.8], [5.811, 8.012, 18.496], [0.407, 2.413, 21.992], [7.471, 5.387, 19.632], [1.936, 8.77, 19.944], [3.907, 7.659, 21.996], [9.155, 4.898, 23.754], [10.641, 8.956, 18.038], [7.412, 7.658, 21.987], [8.202, 5.48, 14.474], [8.926, 8.096, 17.195], [2.268, 8.442, 16.232], [2.161, 2.086, 23.802], [3.91, 0.94, 23.377], [3.976, 5.482, 19.683], [9.153, 7.342, 23.813], [9.298, 6.259, 19.728], [7.012, 1.561, 18.907], [9.111, 3.672, 20.158], [3.913, 10.184, 21.795], [7.408, 6.192, 23.382], [9.156, 3.528, 22.281], [5.566, 3.965, 20.081], [5.112, 9.207, 17.026], [3.728, 3.711, 15.038], [2.259, 3.568, 19.986], [7.406, 0.942, 23.381], [9.157, 8.778, 22.278], [6.997, 0.392, 14.819], [2.155, 4.894, 23.754], [9.161, 10.151, 23.746], [10.564, 6.656, 17.153], [8.822, 2.519, 18.336], [2.157, 8.775, 22.278], [5.726, 6.442, 19.928], [9.346, 0.962, 19.439], [4.249, 4.541, 17.823], [5.655, 2.091, 23.808], [5.656, 3.53, 22.28], [5.66, 8.776, 22.279], [2.151, 7.337, 23.808], [7.408, 10.188, 21.797], [0.402, 6.19, 23.384], [7.6, 10.297, 19.735], [3.877, 7.219, 18.423], [2.158, 3.528, 22.278], [3.904, 6.19, 23.385], [1.892, 6.011, 19.29], [9.155, 2.091, 23.808], [7.408, 4.936, 21.799], [10.864, 10.095, 19.699], [7.401, 6.811, 18.018], [9.527, 0.983, 13.772], [2.283, 6.658, 12.832], [4.11, 0.664, 14.842], [9.361, 9.432, 15.641], [7.424, 4.034, 18.126], [4.058, 1.818, 18.944], [1.502, 1.122, 19.203], [3.085, 4.052, 16.596], [10.669, 4.985, 16.625], [4.918, 4.162, 13.844], [6.233, 5.201, 14.175], [5.667, 1.503, 15.006], [8.713, 0.492, 15.298], [10.423, 3.941, 17.994], [9.56, 4.434, 15.432], [5.758, 2.491, 16.385], [3.417, 1.574, 12.435], [0.678, 7.588, 14.386], [1.838, 5.191, 16.103], [1.084, 4.307, 12.632], [8.946, 1.681, 16.53], [4.693, 8.723, 12.429]]}, "run_times": ["melt and quench of 2 cells with the learned potential PET-MAD, 64 runs (166 atoms): 2,012 to 7,295 s each on 4 vCPUs (AMD EPYC, Intel Xeon).", "r²SCAN relaxation, 128 runs (166 atoms): 103 to 1,021 s each on 16 vCPUs (AMD EPYC, Intel Xeon).", "HSE06 single point, 4 runs (166 atoms): 735 to 802 s each on 16 vCPUs (AMD EPYC, Intel Xeon)."]}